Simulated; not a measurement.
{"material": "MgAu2Ga", "structure_type": "space group P6_3/mmc", "space_group": "P6_3/mmc (194)", "method": "Plane-wave PAW DFT, on a perfect, fully ordered crystal. r²SCAN, PBEsol and RPBE each relaxed it at 0 K within its space group, and searched its primitive cell for a lower electronic or magnetic state. Each keeps its own lattice. The main method is r²SCAN, whose lattice and moments any further method takes, with no such search. Spin–orbit coupling is left out unless it's named. Each film or square line is a flawless single crystal at 295 K, with the bulk's bands, and with walls that are assumed to scatter every electron diffusely. Grain boundaries, liners, surface states and confinement are left out, so the narrowest widths only show that model's limit. It's solved in the relaxation-time approximation, in which each state takes the transport time of the nearest patch of the Fermi surface in the bulk's full Boltzmann solution for scattering by phonons. A mean is over 192 evenly spread orientations, as for long grains in series.", "lab_check": "This model passed its lab check on elemental metals' films. With diffuse faces the main method differed from 16 measured rises in resistivity of thin single-crystal films, of 6 elemental metals and nearly all from one laboratory, by 39% on average (12 too low), where our limit for passing is 50%, and gave about half of the one magnet's. It differed from 12 less certain values by a factor of 1.5 on average. An earlier study of this model missed a stricter limit on more films. Lines are unchecked. No compound has a firm check.", "conventional_cell_by_method": {"r²SCAN": {"a_A": 4.3851, "c_A": 8.687}, "PBEsol": {"a_A": 4.3763, "c_A": 8.6148}, "RPBE": {"a_A": 4.4839, "c_A": 8.8609}}, "primitive_cell_in_r²SCAN": {"vectors_A": [[4.3851, 0.0, 0.0], [-2.1926, 3.7976, 0.0], [0.0, 0.0, 8.687]], "fractional_sites": [["Mg", 0.3333, 0.6667, 0.25], ["Mg", 0.6667, 0.3333, 0.75], ["Au", 0.3333, 0.6667, 0.5901], ["Au", 0.6667, 0.3333, 0.0901], ["Au", 0.6667, 0.3333, 0.4099], ["Au", 0.3333, 0.6667, 0.9099], ["Ga", 0.0, 0.0, 0.0], ["Ga", 0.0, 0.0, 0.5]]}, "largest_difference_from_a_fuller_solution_on_the_Cartesian_axes_at_5_to_20_nm_percent": {"r²SCAN": 0.6, "PBEsol": 0.8, "RPBE": 0.7, "r²SCAN with spin–orbit coupling": 0.5}, "widths_nm": [2, 3, 4, 5, 7, 10, 15, 20, 30, 50], "mean_resistivity_uohm_cm": {"r²SCAN": {"bulk": 10.8, "film": [46.2, 35.8, 30.2, 26.7, 22.5, 19.2, 16.4, 15.0, 13.5, 12.4], "line": [95.3, 67.6, 53.6, 45.1, 35.3, 27.9, 22.1, 19.1, 16.2, 13.9]}, "PBEsol": {"bulk": 10.5, "film": [45.1, 34.9, 29.5, 26.1, 22.0, 18.7, 16.0, 14.6, 13.2, 12.1], "line": [93.2, 66.0, 52.3, 44.1, 34.5, 27.3, 21.6, 18.7, 15.8, 13.6]}, "RPBE": {"bulk": 15.4, "film": [56.7, 44.5, 38.0, 33.9, 28.9, 25.0, 21.8, 20.2, 18.5, 17.2], "line": [111.0, 79.8, 63.9, 54.3, 43.2, 34.8, 28.1, 24.8, 21.5, 18.9]}, "r²SCAN with spin–orbit coupling": {"bulk": 11.9, "film": [48.9, 38.0, 32.2, 28.5, 24.1, 20.6, 17.7, 16.2, 14.7, 13.5], "line": [100.0, 71.3, 56.6, 47.7, 37.5, 29.7, 23.6, 20.5, 17.5, 15.1]}}, "least_and_most_of_the_orientations_tried_in_r²SCAN_uohm_cm": {"film": {"5 nm": [13.6, 45.5], "10 nm": [10.2, 33.0], "20 nm": [8.3, 26.2]}, "line": {"5 nm": [23.0, 70.6], "10 nm": [14.9, 44.9], "20 nm": [10.8, 32.0]}}, "by_top_face_in_r²SCAN_uohm_cm": {"(0001), with the current along [11-20]": {"film": {"5 nm": 13.6, "10 nm": 10.2, "20 nm": 8.3}, "line": {"5 nm": 27.8, "10 nm": 17.0, "20 nm": 11.6}}, "(0001), with the current at right angles to [11-20]": {"film": {"5 nm": 13.6, "10 nm": 10.2, "20 nm": 8.3}, "line": {"5 nm": 23.0, "10 nm": 14.9, "20 nm": 10.8}}, "(10-10), with the current along [-12-10]": {"film": {"5 nm": 21.0, "10 nm": 13.9, "20 nm": 10.1}, "line": {"5 nm": 27.8, "10 nm": 17.0, "20 nm": 11.6}}, "(10-10), with the current at right angles to [-12-10]": {"film": {"5 nm": 42.7, "10 nm": 32.4, "20 nm": 26.2}, "line": {"5 nm": 61.2, "10 nm": 42.8, "20 nm": 31.9}}, "(11-20), with the current along [1-100]": {"film": {"5 nm": 14.1, "10 nm": 11.0, "20 nm": 9.04}, "line": {"5 nm": 23.0, "10 nm": 14.9, "20 nm": 10.8}}, "(11-20), with the current at right angles to [1-100]": {"film": {"5 nm": 39.5, "10 nm": 31.0, "20 nm": 25.6}, "line": {"5 nm": 61.2, "10 nm": 42.8, "20 nm": 31.9}}, "(10-11), with the current along [-12-10]": {"film": {"5 nm": 19.6, "10 nm": 13.2, "20 nm": 9.77}, "line": {"5 nm": 27.8, "10 nm": 17.0, "20 nm": 11.6}}, "(10-11), with the current at right angles to [-12-10]": {"film": {"5 nm": 45.5, "10 nm": 31.8, "20 nm": 24.4}, "line": {"5 nm": 70.0, "10 nm": 43.8, "20 nm": 30.3}}}, "mean_resistivity_of_a_10_nm_line": {"range_across_methods_as_percent_of_their_mean": 25.0, "over_copper's_in_the_same_functional": {"r²SCAN": 3.43, "PBEsol": 3.4, "RPBE": 4.01, "r²SCAN with spin–orbit coupling": 3.66}}, "mean_resistivity_of_a_5_nm_line": {"range_across_methods_as_percent_of_their_mean": 21.0, "over_copper's_in_the_same_functional": {"r²SCAN": 3.11, "PBEsol": 3.07, "RPBE": 3.52, "r²SCAN with spin–orbit coupling": 3.29}}, "run_times": ["r²SCAN relaxation of the crystal, with a search for lower electronic states, in the DFT code (8 atoms): 56 s on 32 vCPUs (Intel Xeon).", "PBEsol relaxation of the crystal, with a search for lower electronic states, in the DFT code (8 atoms): 52 s on 32 vCPUs (Intel Xeon).", "RPBE relaxation of the crystal, with a search for lower electronic states, in the DFT code (8 atoms): 66 s on 32 vCPUs (AMD EPYC 9755).", "r²SCAN phonons and phonon-limited resistivity, in the DFT code (8 atoms): 94 s on one H100.", "PBEsol phonons and phonon-limited resistivity, in the DFT code (8 atoms): 76 s on one H100.", "RPBE phonons and phonon-limited resistivity, in the DFT code (8 atoms): 93 s on one H100.", "r²SCAN with spin–orbit coupling phonons and phonon-limited resistivity, in the DFT code (8 atoms): 297 s on one H100."]}